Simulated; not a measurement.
{"formula": "Sc2SbO", "space_group": "Pmmn", "property": "optical response and colour of a metal", "method": {"name": "r²SCAN", "program": "dft", "known_error": "In our tests on 21 metals, its reflectance near 633 nm missed the measured one by 4 percentage points in the median, but by 19 to 28 in copper, TiN and AuAl₂, and in an earlier test by 38 in VN."}, "notes": ["The spectrum is that of independent particles, without local fields or spin–orbit coupling. The free electrons' damping isn't calculated, but taken as 0.1 eV. The transitions between bands are smeared by 0.1 eV, and their lifetimes, which would smooth peaks and dips, are left out.", "A reflectance is a flat surface's at normal incidence, and the colour is that of its mirror reflection in daylight. They and ε are means over polarisations. The film is free-standing and has that mean ε, and the sunlight is AM1.5G. The sphere is far smaller than the wavelength, and a value for a range is a mean over photon energy. The dip is the lowest clear local minimum from 390 to 750 nm, and its place is only rough.", "The lowest plasmon is taken as the first energy at which ε₁ rises through zero with an ε₂ under 2, or under 5 if that zero is sharp. The strongest peak of energy loss can lie far higher. Over 8 eV ε₁ often grazes zero, so the plasmon can be many eV wide, and another zero could have counted. Its energy hasn't been tested against measurement."], "values": {"unscreened_plasma_energy_of_free_electrons_eV": 3.39, "least_unscreened_plasma_energy_over_polarisations_eV": 0.88, "polarisation_of_plasmon_and_onset": "along a", "lowest_plasmon_eV": 13.97, "interband_onset_eV": null, "reflectance_percent": {"450 nm": 38, "550 nm": 37, "633 nm": 35, "650 nm": 36}, "permittivity_at_633_nm": {"ε1": 5.6, "ε2": 9.1}, "dip_in_reflectance": {"wavelength_nm": 610, "reflectance_percent": 35}, "interband_ε2": {"0.5 eV": 16, "0.75 eV": 10, "1 eV": 10, "1.25 eV": 10, "1.5 eV": 11, "2 eV": 8.8, "3 eV": 11, "5 eV": 7.7}, "colour_CIELAB": {"L*": 67, "a*": -1, "b*": -2, "C*": 3}, "sunlight_absorbed_by_an_opaque_piece_percent": 57, "daylight_through_a_10_nm_film_percent": 40, "width_of_hyperbolic_range_eV": 0.43, "absorption_of_a_small_sphere_in_water_um2_per_um3": {"400 to 700 nm": 14, "700 to 1350 nm": 8.9}, "mean_interband_ε2_from_800_to_2500_nm": 11}, "structure": {"origin_choice": 2, "cell": {"a": 4.137, "b": 4.201, "c": 8.295}, "sites": [["Sc", "2a", 0.25, 0.25, 0.1664], ["Sc", "2b", 0.25, 0.75, 0.4939], ["Sb", "2a", 0.25, 0.25, 0.8107], ["O", "2a", 0.25, 0.25, 0.4297]], "relaxed_in": "r²SCAN", "starting_structure": "a calculated one from the Alexandria database"}, "ground_state": {"method": "r²SCAN", "program": "dft", "energy_above_hull_meV_per_atom": 45, "magnetic_order": "none"}, "notes_on_the_results": {"notes": ["The free electrons' plasma energy is 3.39 eV (4.2 along a, 4.0 along b and 0.9 along c). The plasmon is given for light polarised along a, where the crystal conducts best. That polarisation's ε₁ first rises through zero at 1.19 eV, but with an ε₂ of 8.2 that is too damped to count as a plasmon. The lowest zero that is sharp, or has little loss, is the plasmon at 13.97 eV. By axis, the lowest plasmons are: none under 8 eV (a zero at 1.19 eV is too damped) along a, none under 8 eV (a zero at 1.32 eV is too damped) along b and 7.49 eV (a zero at 0.11 eV is too damped) along c.", "Up to 8 eV, the mean ε₂ of the transitions between bands has local peaks of 11 at 2.7 eV and 5.8 at 6.4 eV. For light polarised along a, the ε₂ of the transitions between bands is already over 1 at 0.3 eV, the lowest energy that is looked at, so no onset is given. A clear window, in which it stays under 1 just above the plasmon, is looked for only where the plasmon lies under 5 eV.", "Between 0.5 and 5 eV, a small sphere of it in water absorbs with its most prominent peak at 1.25 eV, where its cross-section for each volume is 10 μm² per μm³ and ε is −2.1 + 8.4i for the polarisation that absorbs most. By 5 eV that cross-section has risen further, to 64. The sphere's plasmon needs ε₁ near −3.5 and a small ε₂.", "From 0.49 eV to 0.92 eV the crystal is hyperbolic: ε₁ is negative for one polarisation and positive for another, and in both larger in size than ε₂. The loss matters least at 0.60 eV, where ε is −41 + 20i along a, −36 + 26i along b and 13 + 6.0i along c. Its lower end is set by the positive ε₁, and just beyond it ε is 9.4 + 9.7i along c. Its upper end is set by the negative ε₁, and just beyond it ε is −10 + 10i along a."]}, "run_times": {"this_property": ["r²SCAN single point with independent-particle optics (8 atoms, 450 k-points, 225-point k-mesh for the optics, 108 bands, k·p interpolation between the k-points): 73 s on 4 vCPUs (AMD EPYC)."]}}